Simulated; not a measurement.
{"film": "amorphous InGaZnO₄ of low density (5.53 g/cm³)", "defect": "one added H", "series": "Added H atoms in amorphous InGaZnO₄ of low density (5.53 g/cm³), from site to site", "method": "Plane-wave PAW DFT in our DFT code, at the one k-point (¼, ¼, ¼) and at the film's own fixed lattice. r²SCAN found the structures, with the middle of a smooth cutoff at 330 eV in the searches and then at 540 eV. HSE06, DD-PBE0 and HISS are single points at those structures, at 510 eV. DD-PBE0 has 1/ε∞ = 0.292 of exact exchange, by the film's calculated ε∞, and HISS is a double range-separated hybrid. An even number of electrons was relaxed without spin, and then tested for a lower magnetic state in r²SCAN, but in the hybrids only at saddles with a narrow gap. \"HSE06, relaxed\" is no single point, but has each structure converged again in HSE06. At each charge DFT relaxed starting structures about the site, and for a full shell that stayed there a learned potential proposed more. The lowest form at the site was taken, which needn't be the lowest in the cell. Where hops were searched, it then settled, step by step, into any lower minimum that it reaches with its electrons kept, either over less than 0.2 eV or, if that minimum is no hop away, by a way no higher than its lowest hop. Values are for the settled form unless they say otherwise. H was searched throughout one sphere, of radius 3.5 Å about an O, so its forms lie at different places. At +1 it's a hydroxyl. At −1 it was searched as H⁻ on metal, and separately as a hydroxyl beside two electrons that metals trap within 4.2 Å of the H, and a level takes the lower of those in each method unless it says otherwise. That second search mostly began by drawing two metals together as the O between them made way. It had no learned potential, hops or settling, so how fast its form arises is unknown, and charge 0 wasn't started from it. A hop moves an O or H by over 1.5 Å to another site, or changes what an H is bonded to. It keeps any trapped electrons at every minimum and saddle on its way, and in r²SCAN has a barrier back of at least 0.15 eV. Its barrier is r²SCAN's highest saddle over the start, with no zero-point energy or correction for images. Where it has several, those within 0.1 eV of that one were tested too, and some lower ones, as where its prefactor is large. Its rate adds the waiting time over any of them that lengthens the wait by a quarter or more in some method. An untested one may still be the slowest. A rate is along that one way, and counts no time in any minimum but the start. A hop's end may fall further. A single hop may be undone, so these aren't the activation energies of diffusion. Climbing-image nudged elastic bands (NEBs) ran towards the likeliest neighbouring minima. A saddle was sought at each hump, and any that converged was relaxed down both sides, until saddles, or NEBs with no hump, joined the two ends, or a few rounds had run. The lowest hops found are given, with each sort of end in turn. Rates are from harmonic transition-state theory with quantum modes and no thermal expansion, times Skodje and Truhlar's tunnelling factor for a parabolic barrier. A prefactor is one saddle's rate divided by exp(−barrier/kT), so it includes the zero-point energy, which the barrier leaves out. Every method's rate has r²SCAN's prefactor, in which any other mode within 15 cm⁻¹ of zero counts as 15. The modes are the whole cell's, at the lower cutoff. Structures and charges are r²SCAN's. In, Ga and Zn count as bonded to O within 2.65, 2.35 and 2.5 Å, and to H within 2.45, 2.2 and 2.25. A bond to O is broken or made if it passes that by 0.15 Å on both sides. Coordinates are in Å from the O, the vacant site, the H or the middle of two H.", "film's_making": "The film is modelled by 8 cubic, periodic and stoichiometric cells of 168 atoms, with no surface and no hydrogen of their own. A learned potential cooled each from a melt, at 10 K/ps from 1,900 to 700 K, in a swollen box that it then released, which left it less dense, with wider voids. r²SCAN relaxed the cells to zero pressure, though a cube keeps a shear stress of about 1 GPa, and aged them: it put a vacancy (neutral, and +2) or a proton at each O, or a hydride beside each metal atom, relaxed, undid that and relaxed again, and kept any form that was over 0.04 eV lower with no O–O or metal–metal bond. A wider search can still find lower ones. A sputtered or ALD film isn't made so, and its structure may differ.", "known_errors": "At 34 sites r²SCAN's search was repeated with twice the effort and another seed. Of their 50 lowest barriers, 37 stayed within 0.05 eV. The rest moved by a median of 24%, and three several-fold, mostly as the defect began in another form. At the full cutoff and with opposite finite differences, 12 hops' r²SCAN prefactors moved by 0.08 of a decade (root mean square; 20%), but the harmonic approximation itself wasn't tested. Converged again in cells eight times as large, in r²SCAN at the lower cutoff, 61 barriers moved by 0.10 eV (root mean square; 12% of their mean), and most where the defect rearranges the film widely. Nine more had saddles whose filled level lay over r²SCAN's conduction edge or within 0.3 eV of it, and at least four of those ionised. Even with their electrons kept at the defect, the nine fell by 25% on average (17% in HSE06 at those structures), and two by over 75%. At the same structures, 31 r²SCAN barriers differed in VASP by 0.05 eV (root mean square; 6%). Against the RPA at the same structures, 36 barriers of defects with H were on average 12% lower in r²SCAN, and 7 to 8% in HSE06 and DD-PBE0, while HISS's scattered by 12%. For 24 of bare vacancies, the root mean square difference was 5% in HSE06 and DD-PBE0, 10% in r²SCAN and 14% in HISS. ", "lab_check": "We found no measurement of single hops in a film, or of H⁻'s, so only H⁺'s long-range diffusion was tested. For H⁺ in crystalline In₂O₃, HSE06's diffusivity at 450 °C was 6 times the measured one, within our bar of 30 times, but its activation energy was 44% (0.21 eV) too high, which misses our bar of 25%. In amorphous InGaZnO₄, HSE06's diffusivity (a geometric mean of eight cells) was off from four measured ones by a factor of 12 (from the logarithms' root mean square), within the bar of 30, being about 12 times too low at 100 °C and 19 times too high at 400. Its activation energy was 54% (0.44 eV) over the slope through those four, which misses the bar of 25%, and the other methods' were 46 to 68% over. The search was widened after the first comparison, in which HSE06 had a factor of 14 and 61%. The four are from one study, by way of a later paper's figure, of films rich in H whose ratio we took to be 1:1:1, and don't lie on one line: deuterium's slope up to 200 °C is 0.89 eV, and H's from 300 °C is 1.29. In crystalline ZnO, where we set no bar as measured slopes disagree, HSE06's diffusivity at 300 °C was about 85 times two measured ones, which traps may lower. Models of films' anneals and transistors' drift that were built on like calculations have missed their tests against measurements.", "cell": {"atoms": "In24 Ga24 Zn24 O96", "side_Å": 13.16, "film's_density_g/cm³": 5.53}, "site": "cell 4, site 130, an O that was chosen at random, apart from its cell's others", "charges": [{"charge": "+1", "start": {"hydrogen_is": "a hydroxyl", "hydrogen": [{"nearest_O_Å": 0.968, "next_O_Å": 2.4, "between_those_O_Å": 2.81, "nearest_O's_metals": "In at 2.09 Å (5 O), In at 2.18 Å (5 O)", "Bader_charge_e": 0.58}]}, "search": "45 relaxations at neighbouring places, 53 NEBs and 65 saddles", "hops": [{"hop": "the proton moves to another O", "saddles_on_the_way": 3, "at_the_highest": "H turns on its O", "H_moves_Å": [4.18], "film's_change": {"furthest_move": "O by 0.64 Å", "move_over_0.5_Å": "1 O", "bonds_broken": "1 In–O"}, "saddle": {"its_unstable_mode_moves_most": "H", "hydrogen": [{"nearest_O_Å": 0.972, "next_O_Å": 2.31, "between_those_O_Å": 2.96, "nearest_O's_metals": "In at 2.28 Å (5 O), In at 2.37 Å (5 O), In at 2.47 Å (6 O)", "Bader_charge_e": 0.58}], "atoms_within_3.5_Å_of_the_moving_H_xyz": "H 0.00 0.00 0.00; O -0.09 -0.89 0.38; O -0.44 1.95 1.15; In -1.40 0.28 1.97; O -2.13 1.05 -0.84; In 0.93 -1.94 -1.37; O 2.25 -0.51 -1.86; In -2.18 -1.99 -0.34; In -1.12 2.77 -0.76; O -1.01 -2.10 -2.10; O -2.76 -1.11 1.47; Zn 3.26 0.42 -0.55; In 1.32 2.03 2.40; O 2.78 1.96 0.53; Ga 0.40 -3.10 1.53", "imaginary_wavenumber_cm⁻¹": 152}, "end": {"hydrogen_is": "a hydroxyl", "hydrogen": [{"nearest_O_Å": 0.986, "next_O_Å": 1.93, "between_those_O_Å": 2.87, "nearest_O's_metals": "Ga at 2.06 Å (4 O), In at 2.30 Å (6 O), In at 2.38 Å (5 O)", "Bader_charge_e": 0.6}]}, "end_over_the_start_eV": {"r²SCAN": 0.53, "HSE06": 0.55, "DD-PBE0": 0.57, "HISS": 0.58, "HSE06, relaxed": 0.56}, "barrier_eV": {"r²SCAN": 0.97, "HSE06": 1.03, "DD-PBE0": 1.05, "HISS": 1.09, "HSE06, relaxed": 1.03}, "barrier's_range_across_methods": {"eV": 0.11, "percent_of_their_mean": 11}, "zero-point_change_eV": -0.03, "rates": {"100 °C": {"prefactor_THz": 16.0, "log10_of_the_rate_per_second": {"r²SCAN": 0.1, "HSE06": -0.7, "DD-PBE0": -0.9, "HISS": -1.5, "HSE06, relaxed": -0.7}, "range_in_decades": 1.5, "H's_rate_over_D's": 1.2}, "250 °C": {"prefactor_THz": 15.0, "log10_of_the_rate_per_second": {"r²SCAN": 3.8, "HSE06": 3.3, "DD-PBE0": 3.1, "HISS": 2.7, "HSE06, relaxed": 3.2}, "range_in_decades": 1.1, "H's_rate_over_D's": 1.2}, "400 °C": {"prefactor_THz": 14.0, "log10_of_the_rate_per_second": {"r²SCAN": 5.9, "HSE06": 5.5, "DD-PBE0": 5.3, "HISS": 5.0, "HSE06, relaxed": 5.4}, "range_in_decades": 0.8, "H's_rate_over_D's": 1.2}}}, {"hop": "the proton moves to another O", "saddles_on_the_way": 2, "H_moves_Å": [3.74], "film's_change": {"furthest_move": "O by 0.52 Å", "move_over_0.5_Å": "1 O"}, "saddle": {"its_unstable_mode_moves_most": "O", "hydrogen": [{"nearest_O_Å": 0.993, "next_O_Å": 1.83, "between_those_O_Å": 2.61, "nearest_O's_metals": "Ga at 1.92 Å (4 O), In at 2.24 Å (5 O), In at 2.41 Å (5 O)", "Bader_charge_e": 0.62}], "moving_O's_metals": "In at 1.96 Å (5 O), In at 2.03 Å (5 O)", "atoms_within_3.5_Å_of_the_moving_O_xyz": "O 0.00 0.00 0.00; H -0.24 1.67 -0.70; In 1.64 0.96 0.44; In -1.34 -1.10 -1.05; O 0.38 2.37 -1.04; O -2.47 -0.90 0.78; O -1.35 1.97 1.57; O 2.07 0.11 2.29; O -0.14 -1.65 -2.69; Ga -2.77 0.87 1.26; O -0.94 -3.13 -0.66; In 0.20 1.57 3.02; Zn -1.73 -1.70 2.49", "imaginary_wavenumber_cm⁻¹": 102}, "end": {"hydrogen_is": "a hydroxyl", "hydrogen": [{"nearest_O_Å": 0.973, "next_O_Å": 2.38, "between_those_O_Å": 3.01, "nearest_O's_metals": "Ga at 1.98 Å (4 O), In at 2.27 Å (5 O), In at 2.41 Å (5 O)", "Bader_charge_e": 0.6}]}, "end_over_the_start_eV": {"r²SCAN": 0.95, "HSE06": 1.01, "DD-PBE0": 1.03, "HISS": 1.07, "HSE06, relaxed": 1.01}, "barrier_eV": {"r²SCAN": 1.13, "HSE06": 1.11, "DD-PBE0": 1.1, "HISS": 1.08, "HSE06, relaxed": 1.12}, "barrier's_range_across_methods": {"eV": 0.05, "percent_of_their_mean": 5}, "zero-point_change_eV": 0.01, "rates": {"100 °C": {"prefactor_THz": 1.5, "log10_of_the_rate_per_second": {"r²SCAN": -3.1, "HSE06": -2.8, "DD-PBE0": -2.7, "HISS": -2.4, "HSE06, relaxed": -3.0}, "range_in_decades": 0.7, "H's_rate_over_D's": 1.1}, "250 °C": {"prefactor_THz": 1.5, "log10_of_the_rate_per_second": {"r²SCAN": 1.3, "HSE06": 1.5, "DD-PBE0": 1.5, "HISS": 1.8, "HSE06, relaxed": 1.4}, "range_in_decades": 0.5, "H's_rate_over_D's": 1.1}, "400 °C": {"prefactor_THz": 1.5, "log10_of_the_rate_per_second": {"r²SCAN": 3.7, "HSE06": 3.8, "DD-PBE0": 3.9, "HISS": 4.1, "HSE06, relaxed": 3.8}, "range_in_decades": 0.4, "H's_rate_over_D's": 1.1}}, "notes": ["In HISS there is little or no barrier back, so the end wouldn't last."]}], "notes": ["The search ended while the defect was still finding lower forms, so few of this one's hops were tried."]}, {"charge": "−1", "start": {"hydrogen_is": "H on metal", "hydrogen": [{"nearest_O_Å": 2.28, "its_metals": "Ga at 1.56 Å (3 O)", "Bader_charge_e": -0.44}]}, "search": "22 relaxations at neighbouring places, 14 NEBs and 21 saddles", "ionising": "It can give electrons to the conduction band, as it becomes a hydroxyl. In r²SCAN the lowest such way found has its top 0.97 eV over the start. That is only an upper bound, and has no rate, since the band lies well over its true edge at this k-point.", "hops": [{"hop": "H moves among the metals", "saddles_on_the_way": 2, "H_moves_Å": [3.23], "film's_change": {"furthest_move": "O by 1.39 Å", "move_over_0.5_Å": "4 O, 1 Zn and 1 In", "bonds_broken": "2 In–O, 1 Ga–O and 1 Zn–O", "bonds_made": "1 In–O, 1 Ga–O and 2 Zn–O"}, "saddle": {"its_unstable_mode_moves_most": "H", "hydrogen": [{"nearest_O_Å": 2.534, "its_metals": "Ga at 1.58 Å (3 O)", "Bader_charge_e": -0.39}], "atoms_within_3.5_Å_of_the_moving_H_xyz": "H 0.00 0.00 0.00; Ga -0.20 0.95 -1.25; O 1.86 1.69 0.35; O -2.00 1.28 -0.94; Zn -2.54 0.20 0.58; O 2.15 -1.59 -0.46; O 0.74 -0.01 -2.62; Zn 2.92 0.14 -0.17; O -0.01 1.04 2.75; In 0.87 -2.70 0.79; Zn 0.95 -1.97 -2.08; O -0.53 -2.11 2.29; O -0.27 -3.12 -0.98; O -2.87 -1.60 -0.12; Zn 1.94 1.30 2.34; Ga -0.87 -0.53 3.29", "imaginary_wavenumber_cm⁻¹": 92}, "end": {"hydrogen_is": "H on metal", "hydrogen": [{"nearest_O_Å": 2.569, "its_metals": "Ga at 1.59 Å (3 O), In at 2.15 Å (5 O)", "Bader_charge_e": -0.45}]}, "end_over_the_start_eV": {"r²SCAN": 0.09, "HSE06": 0.11, "DD-PBE0": 0.1, "HISS": 0.09, "HSE06, relaxed": 0.1}, "barrier_eV": {"r²SCAN": 0.87, "HSE06": 0.88, "DD-PBE0": 0.87, "HISS": 0.88, "HSE06, relaxed": 0.86}, "barrier's_range_across_methods": {"eV": 0.02, "percent_of_their_mean": 2}, "zero-point_change_eV": -0.02, "rates": {"100 °C": {"prefactor_THz": 13.0, "log10_of_the_rate_per_second": {"r²SCAN": 1.3, "HSE06": 1.3, "DD-PBE0": 1.4, "HISS": 1.2, "HSE06, relaxed": 1.5}, "range_in_decades": 0.2, "H's_rate_over_D's": 1.2}, "250 °C": {"prefactor_THz": 12.0, "log10_of_the_rate_per_second": {"r²SCAN": 4.7, "HSE06": 4.6, "DD-PBE0": 4.7, "HISS": 4.6, "HSE06, relaxed": 4.8}, "range_in_decades": 0.2, "H's_rate_over_D's": 1.1}, "400 °C": {"prefactor_THz": 11.0, "log10_of_the_rate_per_second": {"r²SCAN": 6.5, "HSE06": 6.5, "DD-PBE0": 6.6, "HISS": 6.5, "HSE06, relaxed": 6.6}, "range_in_decades": 0.1, "H's_rate_over_D's": 1.1}}}, {"hop": "H moves among the metals", "saddles_on_the_way": 2, "H_moves_Å": [4.14], "film's_change": {"furthest_move": "O by 1.40 Å", "move_over_0.5_Å": "4 O and 1 Zn", "bonds_broken": "1 In–O and 1 Zn–O", "bonds_made": "1 In–O, 1 Ga–O and 1 Zn–O"}, "saddle": {"its_unstable_mode_moves_most": "H", "hydrogen": [{"nearest_O_Å": 2.312, "its_metals": "In at 1.87 Å (5 O), Ga at 2.12 Å (4 O)", "Bader_charge_e": -0.47}], "atoms_within_3.5_Å_of_the_moving_H_xyz": "H 0.00 0.00 0.00; In -1.79 0.12 -0.52; Ga 0.47 -2.04 -0.30; O 1.93 -1.13 0.60; O 1.31 1.91 -0.72; O -1.34 -2.03 -0.36; Ga 2.39 0.65 0.10; O -2.03 0.29 1.61; O -0.64 0.16 -2.53; Ga -0.62 0.02 2.76; O 1.28 0.54 2.75; Zn -0.05 3.12 -0.39; O -1.75 2.31 -1.27; In 1.37 1.14 -2.75; O 2.99 0.11 -1.62; O 0.85 -2.58 -2.14", "imaginary_wavenumber_cm⁻¹": 162}, "end": {"hydrogen_is": "H on metal", "hydrogen": [{"nearest_O_Å": 2.443, "its_metals": "Zn at 1.67 Å (3 O), Ga at 1.85 Å (4 O)", "Bader_charge_e": -0.45}]}, "end_over_the_start_eV": {"r²SCAN": 0.1, "HSE06": 0.15, "DD-PBE0": 0.16, "HISS": 0.18}, "barrier_eV": {"r²SCAN": 0.98, "HSE06": 1.02, "DD-PBE0": 1.04, "HISS": 1.12, "HSE06, relaxed": 1.01}, "barrier's_range_across_methods": {"eV": 0.14, "percent_of_their_mean": 14}, "zero-point_change_eV": -0.06, "rates": {"100 °C": {"prefactor_THz": 49.0, "log10_of_the_rate_per_second": {"r²SCAN": 0.4, "HSE06": -0.1, "DD-PBE0": -0.4, "HISS": -1.5, "HSE06, relaxed": 0.1}, "range_in_decades": 1.9, "H's_rate_over_D's": 1.5}, "250 °C": {"prefactor_THz": 34.0, "log10_of_the_rate_per_second": {"r²SCAN": 4.1, "HSE06": 3.7, "DD-PBE0": 3.5, "HISS": 2.7, "HSE06, relaxed": 3.8}, "range_in_decades": 1.4, "H's_rate_over_D's": 1.3}, "400 °C": {"prefactor_THz": 28.0, "log10_of_the_rate_per_second": {"r²SCAN": 6.1, "HSE06": 5.8, "DD-PBE0": 5.7, "HISS": 5.0, "HSE06, relaxed": 5.9}, "range_in_decades": 1.1, "H's_rate_over_D's": 1.2}}, "notes": ["At the end, relaxing in HSE06 led to another structure, with a move of 0.6 Å, so that has no value."]}]}], "note_on_the_runs": "A run of rough relaxations has up to four, with the time of all and the steps of the longest.", "run_times": ["rough r²SCAN relaxations of a search, in our DFT code, 15 runs (169 atoms): 91 to 615 s each on 8 vCPUs (AMD EPYC).", "rough r²SCAN bands, with their saddles and descents, in our DFT code, 67 runs (169 atoms): 162 to 2,741 s each on 8 vCPUs (AMD EPYC, Intel Xeon).", "rough r²SCAN relaxations of a search, in our DFT code, 4 runs (169 atoms): 578 to 880 s each on 4 vCPUs (AMD EPYC, Intel Xeon).", "r²SCAN saddle search and single point, in our DFT code, 5 runs (169 atoms): 208 to 417 s each on 8 vCPUs (AMD EPYC).", "single points in HSE06, DD-PBE0, HISS, with the search for lower states, in our DFT code, 3 runs (169 atoms): 39 to 43 s each on one H100.", "HSE06 saddle search and single point, in our DFT code, 2 runs (169 atoms): 32 to 34 s each on one H100.", "r²SCAN relaxation and single point, in our DFT code, 4 runs (169 atoms): 166 to 389 s each on 8 vCPUs (AMD EPYC).", "single points in HSE06, DD-PBE0, HISS, with the search for lower states, in our DFT code, 5 runs (169 atoms): 39 to 67 s each on one H200.", "HSE06 relaxation and single point, in our DFT code, 3 runs (169 atoms): 22 to 25 s each on one H200.", "the whole cell's rough r²SCAN force constants, by finite differences, in our DFT code, 5 runs (169 atoms): 190 to 286 s each on one H100.", "HSE06 relaxation and single point, in our DFT code (169 atoms): 24 s on one H100.", "HSE06 saddle search and single point, in our DFT code, 2 runs (169 atoms): 34 to 35 s each on one H200.", "the whole cell's rough r²SCAN force constants, by finite differences, in our DFT code, 3 runs (169 atoms): 171 to 187 s each on one H200.", "single points in r²SCAN, HSE06, DD-PBE0, HISS, with the search for lower states, in our DFT code, 4 runs (169 atoms): 40 to 60 s each on one H100."]}